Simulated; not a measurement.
{"film": "amorphous In–Ga–Zn oxide (In:Ga:Zn = 2:1:1)", "defect": "one H in an oxygen vacancy", "series": "Single H atoms in oxygen vacancies in amorphous In–Ga–Zn oxide (In:Ga:Zn = 2:1:1), from site to site", "method": "Plane-wave PAW DFT in our DFT code, at the one k-point (¼, ¼, ¼) and at the film's own fixed lattice. r²SCAN found the structures, with the middle of a smooth cutoff at 330 eV in the searches and then at 540 eV. HSE06, DD-PBE0 and HISS are single points at those structures, at 510 eV. DD-PBE0 has 1/ε∞ = 0.267 of exact exchange, by the film's calculated ε∞, and HISS is a double range-separated hybrid. An even number of electrons was relaxed without spin, and then tested for a lower magnetic state in r²SCAN, but in the hybrids only at saddles with a narrow gap. \"HSE06, relaxed\" is no single point, but has each structure converged again in HSE06. At each charge DFT relaxed starting structures about the site, and for a full shell that stayed there a learned potential proposed more. The lowest form at the site was taken, which needn't be the lowest in the cell. Where hops were searched, it then settled, step by step, into any lower minimum that it reaches with its electrons kept, either over less than 0.2 eV or, if that minimum is no hop away, by a way no higher than its lowest hop. Values are for the settled form unless they say otherwise. Only forms with the H on metal were searched, and a hydroxyl beside trapped electrons may lie lower. Further electrons count as the defect's if a metal within 4.2 Å of the H has a good share of them, so their trap may be a new bond beside it. Some starts at −1 moved metals or an O by 1 to 3 Å to make room for one, and how fast such a form arises is unknown. The learned potential followed up only the first round of those starts, and only where that gave a new or lower form. A formation energy has the Fermi level at the conduction edge, counts O from ½O₂ and H from ½H₂ at rest, and has Kumagai and Oba's correction for a charge's images. A level (q/q′) is the Fermi level at which those charges tie. Levels are counted from the same method's conduction edge in the perfect cell, with its atoms at rest, so a negative one is in the gap and a positive one in the band. That edge is at Γ, from a 2×2×2 mesh. Electrons that spread over more than a quarter of the atoms are the band's, and give no value. Atoms' shares and charges, lengths and harmonic wavenumbers are r²SCAN's. A free energy adds the ideal gas and three modes for each atom that comes or goes, and no other change in the film's vibrations or edges. To see whether the glass itself had relaxed, each full shell's form was undone, with any missing O put back in the best of up to 25 holes. A form one hop away wasn't, and may include such a gain. It's the end of one of the lowest few hops, and others may end lower. In, Ga and Zn count as bonded to O within 2.65, 2.35 and 2.5 Å, and to H within 2.45, 2.2 and 2.25. A bond to O is broken or made if it passes that by 0.15 Å on both sides. Coordinates are in Å from the O, the vacant site, the H or the middle of two H.", "film's_making": "The film is modelled by 8 cubic, periodic and stoichiometric cells of 171 atoms, with no surface and no hydrogen of their own. A learned potential cooled each from a melt, at 10 K/ps from 1,900 to 700 K, at no pressure. r²SCAN relaxed the cells to zero pressure, though a cube keeps a shear stress of about 1 GPa, and aged them: it put a vacancy (neutral, and +2) or a proton at each O, or a hydride beside each metal atom, relaxed, undid that and relaxed again, and kept any form that was over 0.04 eV lower with no O–O or metal–metal bond. A wider search can still find lower ones. A sputtered or ALD film isn't made so, and its structure may differ.", "known_errors": "At 34 sites r²SCAN's search was repeated with twice the effort and another seed. Of their 60 forms, 49 kept their energy within 0.05 eV. Seven came out lower, by up to 0.4 eV (about 30% of r²SCAN's gap), and four higher, by up to 0.75. Forms in five compositions were relaxed again in cells eight times as large, in r²SCAN at the lower cutoff and with no new search. Some bare vacancies then gave their electrons to the band, and fell by 0.4 to 1.5 eV (30% of r²SCAN's gap or more), so the small cell can hold forms that a film wouldn't. They were all three neutral ones whose filled level lay within 0.3 eV of the conduction edge, three of 13 from there to 0.7, and seven of nine at +1 within 0.6, but none of 13 deeper forms. With electrons kept at the defect, 39 levels moved by 0.05 eV (root mean square; 4% of that gap), and 81 formation energies by 0.06, but 20 others, in which more than five atoms move over 0.5 Å, by 0.18 (15%). At the same structures, 16 r²SCAN levels differed in VASP by 0.04 eV, and 40 formation energies by 0.07 (root mean squares; 3 and 5% of the gap). From each method's conduction edge, 29 levels lay on average 0.57 eV higher in r²SCAN than in the RPA with G₀W₀'s edge, and 0.40 higher in HSE06 (19 and 14% of G₀W₀'s gap). DD-PBE0's and HISS's differed from the RPA's by 2 and 5% of it (root mean squares), though their gaps are 17% wider. Those tests were made before starts that rearrange the film were added at −1. With about twice the starts, that form's energy then stayed within 0.05 eV at 11 of 16 sites, fell at two, by up to 0.7 eV (about half of r²SCAN's gap), and rose at three, by up to 0.5. In cells eight times as large, 20 forms with two electrons trapped beside one H were relaxed again too. Five of the nine whose filled level lay over r²SCAN's conduction edge or within 0.3 eV of it gave them to the band, but none of 11 deeper ones. With their electrons kept, their levels moved by 0.05 eV (root mean square; 3% of r²SCAN's gap). ", "lab_check": "We found no measured thermodynamic level or formation energy of this defect in an amorphous film, so those and their trends with composition are unchecked. In crystalline ZnO, r²SCAN makes H on an O site a shallow donor, as is observed. Five of hydrogen's harmonic wavenumbers in crystalline ZnO and In₂O₃ were 5.3% from measured ones in r²SCAN (root mean square, with the stretches' anharmonicity taken out), which just misses our bar of 5%. This defect's two were 8% low and 5% high. HSE06's gap of amorphous InGaZnO₄ is 21% under measured ones, and DD-PBE0's and HISS's are 8 to 9% over.", "cell": {"atoms": "In36 Ga18 Zn18 O99", "side_Å": 13.07, "film's_density_g/cm³": 6.1}, "site": "cell 1, site 106 (In4), an O that was chosen at random, apart from its cell's others", "that_O_in_the_perfect_film": {"its_metals_(and_how_many_O_each_has)": "In at 2.10 Å (5 O), In at 2.17 Å (6 O), In at 2.19 Å (6 O), In at 2.38 Å (5 O)", "Bader_charge_e": -1.3, "electron's_potential_energy_over_the_mean_at_O_eV": -0.39, "atoms_within_3.5_Å_xyz": "O 0.00 0.00 0.00; In 0.36 2.07 0.07; In -2.07 -0.66 0.12; In 0.93 -1.62 1.14; In 1.05 -0.33 -2.11; O 2.06 -1.65 -0.92; O -1.20 -2.02 1.69; O -1.53 -2.21 -1.22; O 1.79 1.65 -1.70; O -2.74 0.52 -1.59; O -0.96 2.79 -1.34; O -0.67 2.63 1.81; O -0.64 -0.31 -3.35"}, "cell's_gap_eV": {"r²SCAN": 1.39, "HSE06": 2.46, "DD-PBE0": 3.31, "HISS": 3.38, "HSE06, relaxed": 2.52}, "calculated_static_permittivity_in_the_correction": 13.8, "charges": [{"charge": "+1", "starting_structures": "26", "hydrogen_is": "H on metal", "hydrogen": [{"nearest_O_Å": 2.726, "its_metals": "In at 1.88 Å (4 O), In at 2.19 Å (5 O)", "Bader_charge_e": -0.49}], "from_the_chosen_site_Å": 0.38, "film's_change": {"furthest_move": "In by 0.31 Å"}, "atoms_within_3.5_Å_xyz": "H 0.00 0.00 0.00; In 0.50 1.80 -0.22; In -1.99 -0.89 -0.13; In 1.21 -1.98 1.04; O -0.95 -2.17 1.36; O 2.06 -1.73 -1.05; O -0.51 2.47 1.50; In 1.45 -0.59 -2.61; O -1.34 -2.37 -1.48; O 1.94 1.39 -1.97; O -2.51 0.37 -1.81; O -0.71 2.61 -1.65; O 0.75 -1.09 3.16", "H's_wavenumbers_cm⁻¹": [1334, 643, 588], "formation_energy_eV": {"r²SCAN": 3.55, "HSE06": 3.62, "DD-PBE0": 4.02, "HISS": 4.34, "HSE06, relaxed": 3.66}, "of_which_the_images'_correction_in_r²SCAN_eV": 0.1, "a_lower_form_one_hop_away": {"hop": "from H on metal to a hydroxyl", "barrier_in_r²SCAN_eV": 1.36, "formation_energy_eV": {"r²SCAN": 3.25, "HSE06": 3.17, "DD-PBE0": 3.58, "HISS": 3.98, "HSE06, relaxed": 3.21}}, "to_add_for_a_free_energy_eV": {"for its O, against 0.2 bar of O₂": {"100 °C": -0.38}, "for its H, against 0.05 bar of H₂": {"100 °C": 0.27}, "note": "Those two gases can't be in equilibrium together. In H₂, water sets a far lower potential for O, which wasn't calculated."}}, {"charge": "0", "starting_structures": "12, of which 7 gave electrons to the conduction band", "hydrogen_is": "H on metal", "hydrogen": [{"nearest_O_Å": 2.932, "its_metals": "In at 1.86 Å (4 O), In at 2.11 Å (5 O)", "Bader_charge_e": -0.46}], "trapped_electrons": {"of_the_highest_filled_level": "In with 4 O has 28% (and gains 0.47 e), In with 5 O has 8% (and gains 0.18 e)", "closest_of_those_metals": "In–In at 2.95 Å, against 3.12 in the perfect film"}, "from_the_chosen_site_Å": 0.58, "film's_change": {"furthest_move": "O by 1.12 Å", "move_over_0.5_Å": "3 O, 1 In and 1 Zn", "bonds_broken": "2 In–O", "bonds_made": "2 In–O and 2 Zn–O"}, "trapped_electrons'_Kohn–Sham_level_eV": {"r²SCAN": -0.41, "HSE06": -0.99, "DD-PBE0": -1.78, "HISS": -1.54, "HSE06, relaxed": -1.07}, "formation_energy_eV": {"r²SCAN": 4.45, "HSE06": 4.44, "DD-PBE0": 4.49, "HISS": 4.97, "HSE06, relaxed": 4.43}}, {"charge": "−1", "starting_structures": "117, of which 53 gave electrons to the conduction band, 6 went to another place or bonding and 9 trapped their charge elsewhere in the film", "hydrogen_is": "H on metal", "hydrogen": [{"nearest_O_Å": 2.949, "its_metals": "In at 1.84 Å (4 O), In at 2.15 Å (5 O)", "Bader_charge_e": -0.46}], "trapped_electrons": {"of_the_highest_filled_level": "In with 3 O has 26% (and gains 0.76 e), In with 5 O has 11% (and gains 0.34 e)", "closest_of_those_metals": "In–In at 2.76 Å, against 3.12 in the perfect film"}, "from_the_chosen_site_Å": 0.56, "film's_change": {"furthest_move": "O by 1.25 Å", "move_over_0.5_Å": "2 O, 1 In and 1 Zn", "bonds_broken": "2 In–O", "bonds_made": "1 In–O and 2 Zn–O"}, "atoms_within_3.5_Å_xyz": "H 0.00 0.00 0.00; In 0.66 1.70 -0.20; In -1.95 -0.90 -0.09; O -0.35 2.54 1.46; O -1.16 -2.34 -1.40; O -2.35 0.37 -1.87; O -0.44 2.61 -1.69; In 1.65 -0.70 -2.60; O 2.14 1.28 -1.97; O -1.81 -2.23 1.68; O 2.42 -1.97 -1.19; In 1.72 -2.72 0.88; O -3.37 0.39 0.70", "H's_wavenumbers_cm⁻¹": [1396, 656, 565], "trapped_electrons'_Kohn–Sham_level_eV": {"r²SCAN": -0.19, "HSE06": -0.76, "DD-PBE0": -1.53, "HISS": -1.23, "HSE06, relaxed": -0.9}, "formation_energy_eV": {"r²SCAN": 4.5, "HSE06": 4.15, "DD-PBE0": 3.83, "HISS": 4.24, "HSE06, relaxed": 4.1}, "of_which_the_images'_correction_in_r²SCAN_eV": 0.09, "to_add_for_a_free_energy_eV": {"for its O, against 0.2 bar of O₂": {"100 °C": -0.38}, "for its H, against 0.05 bar of H₂": {"100 °C": 0.27}, "note": "Those two gases can't be in equilibrium together. In H₂, water sets a far lower potential for O, which wasn't calculated."}}], "level_(+1/−1)_from_the_conduction_edge_eV": {"r²SCAN": 0.47, "HSE06": 0.26, "DD-PBE0": -0.1, "HISS": -0.05, "HSE06, relaxed": 0.22}, "that_level_with_the_lower_forms_one_hop_away_eV": {"r²SCAN": 0.62, "HSE06": 0.49, "DD-PBE0": 0.12, "HISS": 0.13, "HSE06, relaxed": 0.45}, "stable_charge_at_the_conduction_edge,_before_any_hop": {"r²SCAN": "+1", "HSE06": "+1", "DD-PBE0": "−1", "HISS": "−1", "HSE06, relaxed": "+1"}, "those_methods_agree_on_it": false, "formation_energy_of_this_site's_vacancy_with_no_H,_before_any_settling_elsewhere,_by_charge_eV": {"+2": {"r²SCAN": 3.88, "HSE06": 4.29, "DD-PBE0": 5.1, "HISS": 5.67, "HSE06, relaxed": 4.35}, "0": {"r²SCAN": 3.81, "HSE06": 3.58, "DD-PBE0": 3.63, "HISS": 4.06, "HSE06, relaxed": 3.57}}, "energy_of_filling_it_from_H₂,_for_each_H,_with_electrons_at_the_conduction_edge_eV": {"from charge 0 to +1": {"r²SCAN": -0.26, "HSE06": 0.04, "DD-PBE0": 0.39, "HISS": 0.29, "HSE06, relaxed": 0.08}, "from charge +2 to +1": {"r²SCAN": -0.33, "HSE06": -0.67, "DD-PBE0": -1.08, "HISS": -1.33, "HSE06, relaxed": -0.69}}, "notes": ["At charge 0, in r²SCAN, the highest filled level lies over the conduction edge or within 0.6 eV of it, so in a larger cell the band may take its electrons.", "At charge −1, in r²SCAN, the highest filled level lies over the conduction edge or within 0.3 eV of it, so in a larger cell the band may take its electrons.", "At charge −1, a start whose charge was trapped further off, and so doesn't count as this defect's, lay 0.2 eV lower in the search.", "In DD-PBE0 and HISS, the other charge is the stable one after that hop."], "note_on_the_runs": "A run of rough relaxations has up to four, with the time of all and the steps of the longest.", "run_times": ["rough r²SCAN relaxations of a search, in our DFT code, 14 runs (171 atoms): 56 to 366 s each on 8 vCPUs (AMD EPYC).", "relaxations with a learned potential, and not DFT, 2 runs (171 atoms): 6 to 7 s each on one shared H100.", "rough r²SCAN relaxations of a search, in our DFT code, 65 runs (171 atoms): 118 to 3,102 s each on 4 vCPUs (AMD EPYC, AMD EPYC 9755, Intel Xeon).", "r²SCAN relaxation and single point, in our DFT code, 4 runs (171 atoms): 177 to 857 s each on 8 vCPUs (AMD EPYC, AMD EPYC 9755).", "single points in HSE06, DD-PBE0, HISS, with the search for lower states, in our DFT code, 3 runs (171 atoms): 41 to 142 s each on one H100.", "HSE06 relaxation and single point, in our DFT code, 3 runs (171 atoms): 25 to 65 s each on one H100.", "single points in HSE06, DD-PBE0, HISS, with the search for lower states, in our DFT code, 2 runs (171 atoms): 39 to 69 s each on one H200.", "HSE06 relaxation and single point, in our DFT code, 2 runs (171 atoms): 26 to 28 s each on one H200.", "r²SCAN force constants by finite differences, in our DFT code, 3 runs (171 atoms): 213 to 327 s each on 8 vCPUs (AMD EPYC, AMD EPYC 9755).", "the molecule O₂ in each method, in our DFT code (2 atoms): 291 s on 8 vCPUs (AMD EPYC).", "the molecule H₂ in each method, in our DFT code (2 atoms): 179 s on 8 vCPUs (AMD EPYC).", "r²SCAN relaxation and single point, in our DFT code (171 atoms): 13 s on one H200.", "single points in r²SCAN, HSE06, DD-PBE0, HISS, with the search for lower states, in our DFT code (171 atoms): 138 s on one H200.", "single points in HSE06, with the search for lower states, in our DFT code (171 atoms): 36 s on one H200."]}